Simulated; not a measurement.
{"formula": "Tm3U2O10", "space_group": "C2/m", "property": "electric field gradients and quadrupole couplings", "method": {"name": "r²SCAN+U (U = 1 eV on uranium)", "program": "our DFT code", "known_error": "In our tests on 74 crystals, none a known magnet or with a U, 83 quadrupole couplings lay typically 10% from the measured ones, but small ones can be far off, and in four salts with nearly degenerate d orbitals Fe's Mössbauer splittings were mostly 1.6 to 3 times too large."}, "notes": ["The gradients are for atoms at rest. Vzz is the tensor's principal value of largest size. A coupling is the size of eQVzz/h, for the isotope's tabulated quadrupole moment Q (Stone, IAEA, INDC(NDS)-0833, 2021). A site's number counts its element's sites in the structure's order.", "Spin–orbit coupling is left out, which can move the gradients at and beside U. In our tests it moved some heavy elements' by next to nothing, and Bi's in Bi₂Se₃ by over half.", "The gradients are those of the magnetic state, whose order, uneven filling of the orbitals or slight distortion can give a site a gradient or an asymmetry that the structure's symmetry forbids. Where it makes a site's atoms differ, the largest is given. An NQR line leaves out the hyperfine field of that order, which would split it.", "Any hyperfine field from the 4f moments of Tm is left out.", "The remaining notes are on the crystal's structure and ground state.", "Tm is calculated as trivalent, with its 4f electrons held in the core, so their moment and levels are left out. Its PAW file is pslibrary's, regenerated with an added f projector that was set by agreement with VASP.", "Tm's empty 4f level may really lie below the conduction band, and narrow the gap.", "The ground state's moments on uranium are the spins alone, without the orbital moments that spin–orbit coupling brings. The real moments on uranium, and their order, may be quite different, or they may vanish.", "The ground state's band edges weren't searched for again with spin–orbit coupling, so its gap with that may be too wide. VASP's runs for spin–orbit coupling didn't start from the ground state's filling of the orbitals, and with a U they may have ended in others.", "In our tests on UO₂, CeO₂ and CeF₃, the gap in r²SCAN+U was about 1 to 3 eV too narrow (against the measured gaps in Chen and Kaltsoyannis, J. Phys. Chem. C 126, 11426, 2022; Lukens et al., Chemical Science, 2023; and Itoh et al., Journal of Luminescence, 2009).", "The ground state's values with spin–orbit coupling are our DFT code's without it, plus the changes that VASP finds in r²SCAN+U, since our DFT code can't add it with our PAW files that hold 4f electrons in the core.", "r²SCAN+U can choose the wrong magnetic order, or give one to a crystal that really has none."], "caution": "Some of these results are doubtful; see the notes after them.", "values": {"sites": {"Tm1": {"Vzz_1e21_V_per_m2": null}, "Tm2": {"Vzz_1e21_V_per_m2": null}, "U": {"Vzz_1e21_V_per_m2": null}, "O1": {"Vzz_1e21_V_per_m2": 2.66, "asymmetry": 0.69, "Vzz_axis": "at 34° to its shortest bond (to U)", "isotope": "17O", "quadrupole_coupling_size_MHz": 1.65, "highest_NQR_line_MHz": 0.458}, "O2": {"Vzz_1e21_V_per_m2": 2.37, "asymmetry": 0.98, "isotope": "17O", "quadrupole_coupling_size_MHz": 1.47, "highest_NQR_line_MHz": 0.39}, "O3": {"Vzz_1e21_V_per_m2": 2.14, "asymmetry": 0.38, "Vzz_axis": "towards a neighbouring U", "isotope": "17O", "quadrupole_coupling_size_MHz": 1.33, "highest_NQR_line_MHz": 0.387}}}, "structure": {"cell": {"a": 11.579, "b": 5.267, "c": 8.231, "beta": 133.39}, "sites": [["Tm", "2a", 0, 0, 0], ["Tm", "4i", 0.3966, 0, 0.5962], ["U", "4i", 0.1987, 0, 0.795], ["O", "4h", 0, 0.2387, 0.5], ["O", "8j", 0.1029, 0.2497, 0.8941], ["O", "8j", 0.2027, 0.2549, 0.2933]], "relaxed_in": "r²SCAN+U (U = 1 eV on uranium)", "starting_structure": "a guess, made by putting other elements into another crystal's structure, and relaxing or resizing it with learned potentials"}, "ground_state": {"method": "r²SCAN+U", "program": "our DFT code", "energy_above_hull_meV_per_atom": 5, "magnetic_order_without_4f_moments": "ferromagnetic", "kind_of_order_is_decided_in_this_method": false}, "notes_on_the_results": {"notes": ["In 10²¹ V/m², Vzz comes out as −1.54 (asymmetry 0.55) at Tm1 and +2.89 (asymmetry 0.83) at Tm2. That isn't given as a value, since the 4f electrons are frozen as a round shell, which leaves out their own gradient.", "In 10²¹ V/m², Vzz comes out as +20.3 (asymmetry 0.27) at U. That isn't given as a value, since the f shell may be partly filled, and this calculation can't be relied on for which of its orbitals are filled.", "By Löwdin's projections, O1's p orbital along the axis of Vzz holds 1.55 electrons, and the two across it 1.64 each on average; O2's p orbital along the axis of Vzz holds 1.55 electrons, and the two across it 1.64 each on average; O3's p orbital along the axis of Vzz holds 1.57 electrons, and the two across it 1.65 each on average. These counts move charge from anions to cations, so they compare only between sites with like neighbours, and to about 0.03 electron. In our tests an imbalance of under 0.2 electron followed the gradient poorly.", "Where the asymmetry is near 1, Vzz's sign and axis say little.", "The remaining notes are on the crystal's structure and ground state.", "The magnetic order is undecided, since the lowest states are too close to rank with confidence.", "The electrons with a U may settle in several states, and this is the lowest that a search found in this cell."]}, "run_times": {"this_property": ["Our DFT code, r²SCAN+U single point with electric field gradients (15 atoms, 256 k-points, spin-polarised): 54 s on 16 vCPUs (Intel Xeon).", "Our DFT code, r²SCAN+U single point (15 atoms, 256 k-points, spin-polarised): 52 s on 16 vCPUs (Intel Xeon).", "Together these used 28 vCPU-minutes."]}}